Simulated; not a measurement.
{"formula": "PbFeO(BO3)", "space_group": "Pnma", "property": "the elastic constants, and the bulk, shear and Young's moduli", "method": {"name": "small strains, starting from the crystal as relaxed in revTPSS", "program": "VASP 6.6.1", "run_in": "revTPSS", "as_run": ["VASP strained the relaxed crystal, in revTPSS."], "in_general": "The cell is strained slightly along each independent direction, its atoms are relaxed, and the elastic constants are read from the stresses, in the ground state's own method and magnetic order. The moduli are Hill's means for a dense polycrystal at 0 K. They say how a perfect crystal gives at first, and nothing of when it yields or breaks. Our DFT code, VASP or ABINIT gives the forces and stresses, and our own scripts fit the constants to them. Outside our DFT code they also relax the atoms, and they correct VASP's stress for its cutoff."}, "notes": ["VASP strained the relaxed crystal, in revTPSS."], "structure": {"cell": {"a": 6.729, "b": 5.944, "c": 8.679}, "sites": [["Pb", "4c", 0.0346, 0.25, 0.3504], ["Fe", "4a", 0, 0, 0], ["B", "4c", 0.2812, 0.25, 0.764], ["O", "4c", 0.1977, 0.25, 0.9098], ["O", "4c", 0.3892, 0.25, 0.3942], ["O", "8d", 0.1749, 0.5472, 0.192]], "relaxed_in": "revTPSS", "starting_structure": "a measured one from the Crystallography Open Database"}, "values": {"bulk_modulus_in_GPa": null, "shear_modulus_in_GPa": null, "Young's_modulus_in_GPa": null}, "notes_on_the_results": {"notes": ["Stiffness: no result. A strained cell's calculation didn't finish."]}, "run_times": {"this_calculation": ["The learned potential PET-OMat, finite-difference Hessian to precondition DFT's relaxation, 4 runs (28 atoms): 13 to 14 s each on 4 vCPUs (Intel Xeon), summing to 55 s.", "VASP, revTPSS relaxation in a fixed cell for the elastic constants, 2 runs (28 atoms, 144 k-points, spin-polarised): 58 min (4 steps) and 97 min (5 steps) on 32 vCPUs (AMD EPYC).", "VASP, revTPSS relaxation in a fixed cell for the elastic constants, unfinished (28 atoms, 144 k-points, spin-polarised): 5.0 h on 32 vCPUs (Intel Xeon).", "Together these used 243 vCPU-hours."]}}